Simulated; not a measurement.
{"formula": "TlSc2IO8", "space_group": "Cmmm", "property": "refractive index and optical absorption", "method": {"name": "r²SCAN by independent particles, moved to HSE06's gap, without excitons, local fields, phonons or spin–orbit coupling", "program": "dft", "known_error": "In our tests on 54 crystals with direct gaps over 1.2 eV, it missed the refractive index measured below the gap by 3% on average, while Abbe numbers were about a quarter too high, and absorption near the edge was often only half the measured."}, "notes": ["If p, d or f levels of Tl and I form a band edge, spin–orbit coupling mixes them, which can brighten a weak or forbidden transition, though not one that parity forbids, and can shrink the spread between polarisations.", "The onsets share the error of HSE06's gap. In our tests on 150 semiconductors to which it gave 1 to 4 eV, HSE06 missed the measured gap by 0.3 eV on average, and was up to about 1 eV too narrow in ionic ones.", "In our tests on five halides of Tl or Pb, HSE06's gap with the coupling was 0.4 to 1.0 eV narrower than the measured one.", "The remaining notes are on the crystal's structure and ground state.", "The gap in r²SCAN is typically 20 to 30% too narrow, by our tests."], "structure": {"cell": {"a": 6.596, "b": 6.78, "c": 6.654}, "sites": [["Tl", "2a", 0, 0, 0], ["Sc", "4l", 0, 0.5, 0.2486], ["I", "2d", 0, 0, 0.5], ["O", "4g", 0.3137, 0, 0], ["O", "4h", 0.2849, 0, 0.5], ["O", "8n", 0, 0.1916, 0.2958]], "relaxed_in": "r²SCAN", "starting_structure": "a calculated one from the Alexandria database"}, "values": {"refractive_index_at_long_wavelengths": 2.03, "electronic_permittivity": 4.1, "refractive_index_at_589_nm": 2.08, "refractive_index_at_589_nm_by_polarisation": {"along a": 2.14, "along b": 1.97, "along c": 2.11}, "birefringence_at_long_wavelengths": 0.144, "birefringence_at_589_nm": 0.167, "abbe_number": 28, "onset_of_direct_absorption_at_1_per_μm_eV": 3.97, "onset_above_band_gap_eV": 1.0, "onset_of_direct_absorption_at_10_per_μm_eV": 4.51, "direct_absorption_at_589_nm_per_μm": 0, "efficiency_of_an_ideal_solar_cell_0.5_μm_thick_by_direct_absorption_percent": 0.1}, "ground_state": {"method": "r²SCAN", "program": "dft", "energy_above_hull_meV_per_atom": 0, "magnetic_order": "none"}, "notes_on_the_results": {"notes": ["Every transition is moved up by 1.16 eV, which makes the least direct gap 3.09 eV, as in HSE06. The band gap in HSE06 is 2.97 eV, and without phonons nothing is absorbed between the two.", "The transition across r²SCAN's least direct gap, at Γ, is forbidden or nearly so: its Kane energy 2|p|²/m is under 0.01 eV. The first transition at that point whose mean Kane energy is 1 eV or more lies 0.94 eV higher.", "Direct absorption that is under 1 per μm, but can still matter in a thick piece, begins at the least direct gap of 3.09 eV.", "Some polarisation reaches 1 per μm at 3.88 eV, and at 4.22 eV all of them do, a spread of 0.34 eV. By axis, it is first reached at 4.02 eV along a, 3.88 eV along b and 4.22 eV along c.", "Up to 10 eV, the mean ε₂, smoothed by 0.1 eV, has peaks of 2.0 at 4.9 eV, 5.9 at 7.6 eV and 4.9 at 9.1 eV.", "Sunlight (AM1.5G) offers 2.0 mA/cm² above the band gap of 2.97 eV, of which a film 500 nm thick on a mirror, with no reflection at its front, absorbs 0.1 by direct transitions. With only the radiative loss of a perfect absorber with that gap, a film's efficiency would be 0.1%."]}, "run_times": {"this_property": ["HSE06 single point with band energies (12 atoms, 64 k-points, bands at 2 k-points): 25 s on 16 vCPUs (Intel Xeon).", "r²SCAN single point with independent-particle optics (12 atoms, 108 k-points, 94 bands, k·p interpolation between the k-points): 61 s on 4 vCPUs (Intel Xeon).", "r²SCAN single point with independent-particle optics (12 atoms, 108 k-points, 1 k-point for the optics, 28 empty bands): 15 s on 4 vCPUs (Intel Xeon).", "Together these used 12 vCPU-minutes."]}}